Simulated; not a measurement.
{"formula": "NaHoPd6O8", "space_group": "Pm-3", "property": "electric field gradients and quadrupole couplings", "method": {"name": "r²SCAN", "program": "our DFT code", "known_error": "In our tests on 74 crystals, 83 quadrupole couplings of various elements lay typically 10% from the measured ones, and within 25% four times in five, though small ones can be far off."}, "notes": ["The gradients are for atoms at rest. Vzz is the tensor's principal value of largest size. A coupling is the size of eQVzz/h, for the isotope's tabulated quadrupole moment Q (Stone, IAEA, INDC(NDS)-0833, 2021).", "In our tests on five metals of lanthanides with 4f in the core, each relaxed in both codes, our DFT code's and VASP's gradients at atoms other than the lanthanide and Pt differed by up to a quarter, and small ones and their asymmetries by more.", "Any hyperfine field from the 4f moments of Ho is left out.", "The remaining notes are on the crystal's structure and ground state.", "Ho is calculated as trivalent, with its 4f electrons held in the core, so their moment and levels are left out. Its PAW file is pslibrary's, regenerated with an added f projector that was set by agreement with VASP."], "caution": "The crystal's structure or ground state is in some doubt; see the notes after the results.", "values": {"sites": {"Na": {"Vzz_1e21_V_per_m2": 0.0}, "Ho": {"Vzz_1e21_V_per_m2": 0.0}, "Pd": {"Vzz_1e21_V_per_m2": null}, "O": {"Vzz_1e21_V_per_m2": -11.8, "asymmetry": 0.0, "Vzz_axis": "along ⟨111⟩", "isotope": "17O", "quadrupole_coupling_size_MHz": 7.32, "highest_NQR_line_MHz": 2.2}}}, "structure": {"cell": {"a": 5.748}, "sites": [["Na", "1a", 0, 0, 0], ["Ho", "1b", 0.5, 0.5, 0.5], ["Pd", "6f", 0.2495, 0, 0.5], ["O", "8i", 0.2597, 0.2597, 0.2597]], "relaxed_in": "r²SCAN", "starting_structure": "a calculated one from the Materials Project"}, "ground_state": {"method": "r²SCAN", "program": "our DFT code", "energy_above_hull_meV_per_atom": 0, "magnetic_order_without_4f_moments": "none"}, "notes_on_the_results": {"notes": ["In 10²¹ V/m², Vzz comes out as −9.49 (asymmetry 0.03) at Pd. That isn't given as a value, since it's what is left of large parts that cancel, on which our codes have disagreed.", "Among the atoms of O, Vzz lies along 4 different directions.", "By Löwdin's projections, O's p orbital along the axis of Vzz holds 1.83 electrons, and the two across it 1.56 each on average. These counts move charge from anions to cations, so they compare only between sites with like neighbours, and to about 0.03 electron. In our tests such counts followed large changes of a gradient, but not always those of about 10%.", "The remaining notes are on the crystal's structure and ground state.", "The ground state's bands, in r²SCAN, touch or overlap only slightly, and that functional can close a real gap."]}, "run_times": {"this_property": ["Our DFT code, r²SCAN single point with electric field gradients (16 atoms, 1,024 k-points): 11 s on 16 vCPUs (Intel Xeon).", "Our DFT code, r²SCAN single point with electric field gradients (16 atoms, 432 k-points): 16 s on 4 vCPUs (Intel Xeon).", "Our DFT code, r²SCAN single point (16 atoms, 432 k-points): 39 s on 4 vCPUs (Intel Xeon).", "Together these used 6.6 vCPU-minutes."]}}